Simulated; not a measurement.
{"formula": "TlCuCoCl4", "space_group": "I-4", "property": "magnetic ordering temperature, exchange couplings and magnons", "method": {"name": "r²SCAN+U+rVV10 (U = 2.3 eV on Co) fit to collinear orders' energies, with a classical Monte Carlo", "program": "The DFT code and UppASD 6.0.2", "known_error": "On oxides and fluorides with a U it was mostly too low, and came within a quarter of the measured ordering temperature for 7 of 9 in our first test but only 1 of 11 in a second, where it gave 0.1 to 2 times the measured one, and it was far too high for a ferromagnetic iodide."}, "notes": ["The couplings are from the energies of collinear orders, with the relaxed crystal held. 12 runs were made, in cells of up to 28 atoms. The k-meshes have 16 to 36 points.", "The Curie–Weiss temperature is much rougher than an ordering temperature, and can have the wrong sign where couplings compete.", "A coupling's neighbours are the number of such pairs that an atom of its first site has, on average.", "With the same couplings, quantum spins S would have mean-field and Curie–Weiss temperatures (S + 1)/S times as large as these classical ones.", "With a U the couplings and magnons may still be too strong. Classical spins order too low, which can hide that in the temperature.", "The values leave out spin–orbit coupling.", "The remaining notes are on the crystal's structure and ground state.", "r²SCAN binds monovalent Cu in halides too weakly against divalent Cu and the metal, by 0.3 to 0.5 eV for each Cu atom in our tests against measurement. So it makes the real CuCl, CuBr and CuI unstable, and halides with less Cu too stable.", "In our tests on five chlorides and bromides, the gap in r²SCAN with a U was up to 1.5 eV too narrow.", "r²SCAN+U+rVV10 can choose the wrong magnetic order, or give one to a crystal that really has none."], "values": {"curie_temperature_K": 4.5, "mean_field_temperature_K": 5.9, "curie_weiss_temperature_K": 5.9, "model_keeps_the_order": true, "magnon_bandwidth_meV": 2.2, "spin_wave_stiffness_meV_Å2": 6.3, "exchange_stiffness_pJ_per_m": 0.04, "mean_spins_with_what_they_induce_μB": {"Co": 3.0}, "chief_couplings": [{"pair": "Co–Co", "distance_Å": 6.25, "neighbours": 8, "J_meV": 0.21}, {"pair": "Co–Co", "distance_Å": 6.89, "neighbours": 4, "J_meV": -0.04}]}, "structure": {"cell": {"a": 6.891, "c": 7.815}, "sites": [["Tl", "2a", 0, 0, 0], ["Cu", "2b", 0, 0, 0.5], ["Co", "2c", 0, 0.5, 0.25], ["Cl", "8g", 0.1667, 0.2362, 0.3535]], "relaxed_in": "r²SCAN+U+rVV10 (U = 2.3 eV on Co)", "starting_structure": "a calculated one from the Alexandria database"}, "ground_state": {"method": "r²SCAN+U+rVV10", "program": "dft", "energy_above_hull_meV_per_atom": 77, "magnetic_order": "ferromagnetic"}, "notes_on_the_results": {"notes": ["They are fitted to E = −Σ J e·e over pairs of unit vectors, so a positive J favours parallel spins. There are 3 couplings, out to 7.8 Å, which take in those of longer bonds. Of the couplings, 1 is too small to tell from none, and taken as none. The fit misses the energies by 0.00 meV per spin, where those energies span 1.7 meV per spin.", "All of one atom's couplings add up to: Co +1.52 meV.", "In the model this order is stable against every small turn, so no spiral, canting or other order lies lower.", "The magnons are from linear spin-wave theory without anisotropy. Their stiffness is the geometric mean of three principal values that run from 5.4 to 8.5 meV Å²."]}, "run_times": {"this_property": ["r²SCAN+U+rVV10 single point, 8 runs (spin-polarised): from 13 s (14 atoms, 32 k-points) to 35 s (28 atoms, 16 k-points) on 16 vCPUs (Intel Xeon), summing to 2.8 min.", "r²SCAN+U+rVV10 single point, 4 runs (14 atoms, spin-polarised): from 32 s (36 k-points) to 43 s (30 k-points) on 4 vCPUs (Intel Xeon), summing to 2.5 min.", "UppASD, classical Heisenberg Monte Carlo temperature scan with the model's ground state and spin waves (1 spin and 6 couplings per cell, supercells of some thousands of spins): 26 s on 16 vCPUs (AMD EPYC).", "Together these used 62 vCPU-minutes."]}}